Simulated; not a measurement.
{"formula": "InMoO4", "space_group": "P-3m1", "property": "surface energy and band edges", "of": {"face": "(1 0 -1 3)", "terminations": ["half a plane of O, with In at 1.39 Å, Mo at 1.55 Å, 2 O at 1.68 Å, 2 O at 2.20 Å, In at 2.49 Å, half a plane of O at 2.78 Å and 2 O at 3.30 Å beneath it as cut", "half a plane of O, with Mo at 1.55 Å, 2 O at 1.68 Å, 2 O at 2.20 Å, In at 2.49 Å, half a plane of O at 2.78 Å and 2 O at 3.30 Å beneath it as cut"]}, "method": {"name": "r²SCAN+U (U = 2.7 eV on Mo) on a slab", "program": "dft"}, "notes": ["The cut isn't flat, but goes round some atoms.", "The slab's two sides differ, so its energy and stress are their means, and any pair of numbers is in the order of the terminations.", "With a U, the d or f electrons at a face may have several states, and no other was sought.", "The slab is bare and stoichiometric. A learned potential (PET-OMat) chose its cut.", "The remaining notes are on the crystal's structure and ground state.", "In our tests on oxides, the gap in r²SCAN with a U missed measured ones by 0.5 eV on average, and was about as often too wide as too narrow."], "caution": "Some of these results are doubtful; see the notes after them.", "structure": {"cell": {"a": 5.861, "c": 7.31}, "sites": [["In", "1a", 0, 0, 0], ["In", "1b", 0, 0, 0.5], ["Mo", "2d", "1/3", "2/3", 0.2462], ["O", "2d", "1/3", "2/3", 1.0111], ["O", "6i", 0.1665, 0.8335, 0.3221]], "relaxed_in": "r²SCAN+U (U = 2.7 eV on Mo)", "starting_structure": "a calculated one from the Open Quantum Materials Database", "slab": {"atoms": 96, "thickness_A": 17.6, "surface_cell": {"a": 5.86, "b": 17.14, "gamma": 80.2}}}, "values": {"mean_surface_energy_J_per_m2": null, "ionisation_energy_eV": null, "electron_affinity_eV": null}, "ground_state": {"method": "r²SCAN+U", "program": "dft", "energy_above_hull_meV_per_atom": 157, "magnetic_order": "none"}, "notes_on_the_results": {"notes": ["As cut, the slab has an electric field inside, from a polar cut or from charge that passes between its sides, and it wasn't relaxed. Another termination of this face needn't have one. Such a field tilts a slab's levels, and makes its energy depend on its thickness. So its figures are unreliable, and none is given as a value.", "The cut breaks 9.1 In–O (2.13 to 2.90 Å) bonds per nm², besides 7.1 In–O (3.38 Å) contacts, for the two new faces together.", "The remaining notes are on the crystal's structure and ground state.", "Another structure of this formula, one from Alexandria in space group Cmmm, lies 149 meV per atom below the crystal."], "on_the_method": {"known_error": "None applies, since it gives no value."}}, "run_times": {"this_property": ["The learned potential PET-OMat, first guess at the structure, which DFT may not use (12 atoms): 10 s on 4 vCPUs (AMD EPYC).", "The learned potential PET-OMat, screening and relaxations of candidate slabs, 4 runs (at most 128 atoms): from 2.7 min (1 face) to 12 min (12 faces) on 16 vCPUs (AMD EPYC), summing to 22 min.", "r²SCAN+U relaxation in a fixed cell, 6 runs (6 k-points, cell with vacuum): from 27 s (48 atoms, 5 steps) to 1.7 min (72 atoms, 7 steps) on 16 vCPUs, summing to 6.5 min.", "r²SCAN+U single point, 8 runs (cell with vacuum): from 7 s (48 atoms, 6 k-points) to 77 s (96 atoms, 8 k-points) on 16 vCPUs, summing to 4.3 min.", "r²SCAN+U single point, 6 runs: from 8 s (12 atoms, 72 k-points) to 33 s (48 atoms, 3 k-points, cell with vacuum) on 4 vCPUs, summing to 93 s.", "r²SCAN+U single point with band energies, 3 runs (72 atoms, 8 k-points, bands at 18 k-points, cell with vacuum): 42 s to 1.8 min each on 16 vCPUs, summing to 3.7 min.", "r²SCAN+U single point with band energies (12 atoms, 36 k-points, bands at 1 k-point): 3 s on 4 vCPUs (Intel Xeon).", "HSE06 single point with band energies (12 atoms, 36 k-points, bands at 3 k-points): 20 s on 16 vCPUs (Intel Xeon).", "HSE06 single point, 3 runs (48 atoms, cell with vacuum): from 29 s (3 k-points) to 1.9 min (6 k-points) on 16 vCPUs, summing to 3.3 min.", "Together these used 11 vCPU-hours.", "These runs were for 4 cuts of its faces together."]}}